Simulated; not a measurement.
{"series": "Ru(CO)* → Ru* + CO* on RuAl(100)", "what_changes": "the layer that covers the face", "about": "These values are gathered from the members' own records, and the series may have further members that aren't given here. A pair of members is compared in the methods that have both. The methods disagree on it if two put it in opposite orders, each by more than any stated margin, and it's otherwise too close to tell if one is within that margin. Signs are counted likewise. A percentage is null where the mean size is within the margin. Agreement between methods doesn't show that they're right.", "quantities": [{"quantity": "the top above the reactants, in eV", "methods_and_checks": ["Plane-wave PAW DFT. rev-vdW-DF2 made the structures and vibrations, from starts that learned potentials proposed, and r²SCAN+rVV10, optB88-vdW and RPBE are single points on those structures. optB88-vdW is close kin to rev-vdW-DF2, so their agreement shows little. RPBE has no dispersion, so it binds large fragments too weakly, to the slab and to each other. A star marks what is adsorbed. Energies are electronic, with no zero-point energy unless they say so. PET-MAD ran with D3 dispersion. A covered cell keeps its whole layer, and no barrier to getting through that is counted. Against 15 barriers of small molecules on Ru, Rh, Ir and NiAl, derived from measurements (three are those of functionals that match molecular beams, one of them RPBE), the mean absolute error was 0.41 eV (46% of the mean size) in rev-vdW-DF2, 0.50 (55%) in r²SCAN+rVV10, 0.35 (39%) in optB88-vdW and 0.16 (18%) in RPBE. On average rev-vdW-DF2 put the 7 from the gas 0.56 eV (77%) too low, the 5 splittings on the surface 0.29 eV (31%) too low and the 3 recombinations 0.28 eV (22%) too high. In rev-vdW-DF2, 29 differences between them of over 0.2 eV (0.87 on average) were 58% off, and 86% had the right sign. So rev-vdW-DF2 missed our pass mark (0.2 eV and 25%, with differences under 50% off and 85% right in sign). RPBE met it. Trends between faces are barely tested. No measured case had a halogen, a precursor or a large ligand, or was on Mo or a silicide. That check is of clean faces. Among spectators only two values were checked, water's binding among O on Ru and CO's barrier to burning among O on Rh (with 0.44 of a layer, against the measured 0.5), and the mean absolute error was 0.18 eV (20% of the mean size) in rev-vdW-DF2, 0.33 (37%) in r²SCAN+rVV10, 0.18 (21%) in optB88-vdW and 0.27 (30%) in RPBE. These are too few for a pass."], "members": [{"member": "none", "rev-vdW-DF2": 1.91, "r²SCAN+rVV10": 1.99, "optB88-vdW": 1.91, "RPBE": 2.17}, {"member": "O*, 18 in the cell, or 16.7 a nm²", "note": "On the lowest proposed path DFT couldn't converge this step's saddle, so the barrier is only an estimate, which may be too high or too low. Its own record lists doubts. ", "r²SCAN+rVV10": 1.34, "optB88-vdW": 1.44, "RPBE": 1.54}]}]}